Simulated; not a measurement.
{"formula": "Mn3AsN", "space_group": "I4/mcm", "property": "magnetic moments under pressure", "method": {"name": "r²SCAN, from cells of slightly less and more volume with the shape and atoms relaxed, at 0 K", "program": "dft", "known_error": "In our tests of r²SCAN on three strongly magnetic metals, the net moment's fall with pressure was within 12% of the measured one in two of them, but three times too small in YFe₂, and in 29 crystals whose d ln m/d ln V was 1 or more, another meta-GGA found no magnetic order in half, and typically differed by a factor of two in the rest."}, "notes": ["r²SCAN can give V, Cr or Mn moments that are too large, or that the real metal lacks, and may then make it far too soft. In one test, on ten metals in which a third or more of the atoms were of those elements and had at least 1 μB, three bulk moduli were 24 to 43% below the measured ones, and the rest within 18%.", "The remaining notes are on the crystal's structure and ground state.", "r²SCAN can give a metal moments that are too large, or that the real one lacks, and can choose the wrong order.", "r²SCAN's large moments on Mn made several metals' volumes over 5% too large in our tests."], "caution": "The crystal's structure or ground state is in some doubt; see the notes after the results.", "structure": {"cell": {"a": 5.739, "c": 8.324}, "sites": [["Mn", "4a", 0, 0, 0.25], ["Mn", "8h", 0.191, 0.691, 0], ["As", "4b", 0, 0.5, 0.25], ["N", "4c", 0, 0, 0]], "relaxed_in": "r²SCAN", "starting_structure": "a calculated one from the Alexandria database"}, "values": {"log_moment_slope_with_log_volume": 0.61, "hydrostatic_bulk_modulus_GPa": 86.0}, "ground_state": {"method": "r²SCAN", "program": "dft", "energy_above_hull_meV_per_atom": 29, "magnetic_order": "antiferromagnetic"}, "notes_on_the_results": {"notes": ["With 2% less and more volume (steps of 0.02 in ln V), and the shape and atoms relaxed, in the same magnetic order, the pressure changes by +1.77 and −1.67 GPa, which is a bulk modulus of 86.0 GPa. Each 1% of volume changes a by 0.39% and c by 0.21%.", "The integral of the spin density's size, which is 2.53 μB per atom, changes by −1.27% when squeezed and by +1.18% when stretched, so d ln m/d ln V is 0.61.", "The remaining notes are on the crystal's structure and ground state.", "In its magnetic order, a distortion strains the crystal by up to 1.4% and shifts atoms by up to 0.06 Å, which is averaged out in the structure that is given.", "The ground state's bands, in r²SCAN, touch or overlap only slightly, and that functional can close a real gap."]}, "run_times": {"this_property": ["r²SCAN relaxation in a fixed cell, 7 runs (20 atoms, 360 k-points, spin-polarised): from 78 s to 2.3 min (both of those: 4 steps) on 16 vCPUs (Intel Xeon), summing to 13 min."]}}